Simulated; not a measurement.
{"film": "amorphous InGaZnO₄ of low density (4.75 g/cm³)", "defect": "an oxygen vacancy", "method": "Plane-wave PAW DFT in VASP 6.6.1, with the potentials In_d, Ga_d_GW, Zn, O and H, at 450 eV, in a periodic amorphous cell of about 72 metal atoms, made self-consistent at the one k-point (¼, ¼, ¼). Each run begins with a rough one in PBEsol, which in a charged cell gives a BRMIX warning, as it starts from neutral atoms. Every run is a single point at a structure that r²SCAN relaxed in our DFT code, in a cell that a learned potential had quenched. A defect's structure is a minimum from a search about one site. It needn't be the lowest there, nor its charge the stable one. The cell has one defect for about 100 O, and a uniform background cancels any charge. Its O are matched to the perfect film's by the least movement, which also names any vacant site, and a distance from the defect is from the nearest of that site and its H. r²SCAN and LAK are meta-GGAs, and HSE06 is a screened hybrid. A shift is a core electron's binding energy, as XPS sees it, less its element's mean in the perfect cell. An initial-state shift has no hole, and is that of the depth of r²SCAN's 1s level, for the metals too. A shift with the hole comes from the cost in total energy of taking an electron from one atom's O 1s, In 3d, Ga 2p or Zn 2p shell and out of the cell, while the valence electrons relax, without spin, and the atoms and the other core electrons are held. That cost less the 1s level's depth is set against its mean over eight O, or two atoms of that metal, drawn at random from the perfect cell, and the difference is added to the initial-state shift. A defect's cell is aligned with the perfect one on the levels of the half of the atoms that lie furthest from the defect. The atoms described are any hydroxyl's O, the nearest metal to any H on metal and, where electrons are trapped, the nearby metal or pair of metals whose spheres gain most s electrons in r²SCAN. Beside an H, those must also match the metals that hold the electrons in our DFT code. If that leaves no O or no metal, the most changed one is added, which is that within 4 Å whose 1s level the defect moves most, up or down. In, Ga and Zn count as bonded to O within 2.65, 2.35 and 2.5 Å, and to H within 2.45, 2.2 and 2.25, and H to O within 1.3.", "film's_making": "The film is modelled by 8 cubic, periodic and stoichiometric cells of 168 atoms, with no surface and no hydrogen of their own. A learned potential cooled each from a melt, at 10 K/ps from 1,900 to 700 K, in a swollen box that it then released, which left it less dense, with wider voids. r²SCAN relaxed the cells to zero pressure, though a cube keeps a shear stress of about 1 GPa, and aged them: it put a vacancy (neutral, and +2) or a proton at each O, or a hydride beside each metal atom, relaxed, undid that and relaxed again, and kept any form that was over 0.04 eV lower with no O–O or metal–metal bond. A wider search can still find lower ones. A sputtered or ALD film isn't made so, and its structure may differ.", "known_errors": "An initial-state shift can have the wrong sign beside a defect: in our first 450 or so defects, r²SCAN's hole added 0.4 to 1.0 eV at a hydroxyl, and took 0.3 to 1.0 eV from a metal with trapped electrons, 0.2 ± 0.1 from a hydride's metal and 0.1 ± 0.2 from an O beside a vacancy. Beside a charged defect that was alone, with no free carriers, the shifts would be roughly 0.2 eV higher for each positive charge and lower for each negative one, which can be 100% of them, and that isn't added. The few drawn atoms leave the zero of the shifts with a hole unsure by about 0.04 eV, or 8% of a shift of 0.5 eV. In five defects' cells, a cutoff of 600 eV or four k-points moved r²SCAN's shifts by at most 0.01 eV, or 2% of their mean size. Between gases, such shifts were within about 5% of those of PySCF with all electrons, though each metal had only two or three gases. No larger cell was tried, and no second code has repeated a film.", "lab_check": "Against hydroxyls' measured O 1s shifts in eight crystalline hydroxides and oxyhydroxides, r²SCAN's were 14% (0.16 eV) off on average, mostly too small, which passes our bar of 25%. LAK's and HSE06's were 12% off. In amorphous InGaZnO₄, ZnGa₂O₄ and ZnAl₂O₄, seven separations of O 1s from a metal's line, less the same in that metal's own oxide, were 92% (0.23 eV) off in r²SCAN, which misses that bar, though the sources themselves scatter by 0.1 to 0.3 eV. The shifts of metal–metal bonds in GaSe and InSe had the right sign and were 33% too small, but are too few for a test. No shift at a vacancy or a hydride was checked.", "series": "XPS shifts: oxygen vacancies in amorphous InGaZnO₄ of low density (4.75 g/cm³)", "cell": {"name": "cell 6, site 164", "atoms_with_no_defect": "In24 Ga24 Zn24 O96", "side_Å": 13.84, "film's_density_g/cm³": 4.75}, "charge": "0", "metals_about_the_vacant_site_in_the_perfect_film": "In3", "atoms_within_4_Å_of_the_defect_or_described_below,_by_their_numbers_in_this_cell,_xyz_in_Å": "the vacant site: 0.00 0.00 0.00; In 20: 0.95 1.37 -0.57; In 17: 0.40 -0.62 1.79; In 16: -2.02 0.82 0.64; O 144: -1.06 2.46 -0.38; O 125: -1.18 0.72 2.52; O 112: -0.27 -2.76 -0.92; O 155: 2.70 0.34 1.16; O 157: -1.23 -2.07 1.92; O 138: 0.33 1.63 -2.71; O 114: 1.74 -2.27 1.43; Ga 39: 1.54 -2.84 -0.28; O 161: -0.90 -1.00 -3.10; O 122: 2.72 0.89 -1.81; O 103: -3.34 -0.19 -0.57; O 74: 1.88 2.97 0.64; Zn 56: 0.73 -0.14 -3.53; O 118: 2.77 -2.03 -1.40; In 13: -1.59 -3.48 0.49; O 78: 1.50 -0.68 3.57; In 7: 3.90 -0.31 -0.53; Ga 46: -0.88 -2.81 -2.70", "atoms": [{"line": "O 1s of atom 125", "is": "the most changed O within 4 Å", "neighbours_(and_how_many_O_each_metal_has)": "Zn at 1.91 Å (4 O), In at 2.07 Å (4 O), In at 2.20 Å (5 O)", "from_the_defect_Å": 2.87, "in_the_perfect_film": "Zn at 1.91 Å (4 O), In at 2.10 Å (5 O), In at 2.19 Å (6 O)", "moved_from_there_Å": 0.05, "initial-state_shift_in_r²SCAN_eV": -0.11, "of_which_the_change_from_the_perfect_film_eV": 0.22, "shift_with_the_hole_eV": {"r²SCAN": -0.62, "LAK": -0.65, "HSE06": -0.67}}, {"line": "In 3d of atom 20", "is": "a metal with a share of the trapped electrons", "neighbours": "O at 2.21, 2.21, 2.24 and 2.29 Å; nearest metal In at 3.14 Å", "from_the_defect_Å": 1.76, "in_the_perfect_film": "O at 2.08, 2.15, 2.15, 2.19 and 2.24 Å; nearest metal Zn at 3.07 Å", "moved_from_there_Å": 0.32, "s_electrons_gained_in_r²SCAN": 0.11, "initial-state_shift_in_r²SCAN_eV": 0.59, "of_which_the_change_from_the_perfect_film_eV": 0.43, "shift_with_the_hole_eV": {"r²SCAN": -0.21, "LAK": -0.16, "HSE06": -0.27}}, {"line": "In 3d of atom 17", "is": "a metal with a share of the trapped electrons", "neighbours": "O at 2.10, 2.16, 2.18, 2.20 and 2.57 Å; nearest metal In at 3.04 Å", "from_the_defect_Å": 1.93, "in_the_perfect_film": "O at 2.08, 2.09, 2.15, 2.16, 2.19 and 2.64 Å; nearest metal In at 3.07 Å", "moved_from_there_Å": 0.17, "s_electrons_gained_in_r²SCAN": 0.05, "initial-state_shift_in_r²SCAN_eV": -0.02, "of_which_the_change_from_the_perfect_film_eV": 0.56, "shift_with_the_hole_eV": {"r²SCAN": -0.61, "LAK": -0.64, "HSE06": -0.68}}], "other_atoms_within_4_Å": {"columns": "the atom (and its neighbours), its distance from the defect in Å, its initial-state shift in r²SCAN, and the change in that from the perfect film, in eV", "rows": ["In 16 (4 O, was 5 O) 2.27 0.73 0.48", "O 144 (In3Zn) 2.71 0.66 0.09", "O 112 (InGa2) 2.92 0.60 0.14", "O 155 (In3Ga) 2.96 -0.12 0.13", "O 157 (In3) 3.08 -0.17 0.10", "O 138 (In3Zn) 3.18 0.07 -0.04", "O 114 (In2Ga) 3.20 -0.44 0.11", "Ga 39 (4 O) 3.24 -0.09 0.05", "O 161 (Ga2Zn) 3.38 0.27 0.04", "O 122 (In2Zn2) 3.39 -0.18 -0.06", "O 103 (In3) 3.39 0.01 0.14", "O 74 (In2Ga) 3.57 -0.04 -0.12", "Zn 56 (3 O) 3.60 0.61 0.02", "O 118 (InGaZn) 3.70 0.10 0.03", "In 13 (4 O) 3.86 0.45 0.10", "O 78 (In2Zn2) 3.93 -0.25 -0.06", "In 7 (6 O) 3.94 -0.26 0.03", "Ga 46 (4 O) 4.00 0.20 0.07"]}, "initial-state_shifts_in_r²SCAN_of_the_cell's_95_O": {"mean_change_from_the_perfect_film_of_the_13_within_4_Å_eV": 0.06, "greatest_eV": {"here": 1.21, "at_the_same_sites_in_the_perfect_film": 1.05}, "number_over_+0.8_eV": {"here": 1, "at_the_same_sites_in_the_perfect_film": 2}}, "mean_seconds_for_one_hole_on_16_vCPUs,_with_the_last_two_starting_from_r²SCAN's_orbitals": {"the start in PBEsol": 283, "r²SCAN": 505, "LAK": 511, "HSE06": 2869}, "run_times": ["r²SCAN ground state, with core levels and field gradients, in VASP, 2 runs (167 to 168 atoms): 815 to 1,453 s each on 16 vCPUs (AMD EPYC, Intel Xeon).", "single points with a core hole in r²SCAN, then LAK, then HSE06, in VASP, 3 runs (167 atoms): 3,099 to 5,241 s each on 16 vCPUs (AMD EPYC, Intel Xeon).", "LAK ground state, with core levels and field gradients, in VASP (167 atoms): 1,203 s on 16 vCPUs (AMD EPYC).", "HSE06 ground state, with core levels and field gradients, in VASP (167 atoms): 3,132 s on 16 vCPUs (AMD EPYC)."]}